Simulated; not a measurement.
{"formula": "Rb2Na3H5", "space_group": "C2/m", "property": "spin–orbit splittings at the band edges", "method": {"name": "r²SCAN with spin–orbit coupling", "program": "dft", "known_error": "In our tests on 11 semiconductors with no atom heavier than tellurium, r²SCAN's split-off energies were typically 5% under the measured ones (in Carrier and Wei, arXiv:cond-mat/0403409), while its gaps are usually too narrow, and its spin splittings have had only one test against measurement (Sakano et al., arXiv:1205.3005)."}, "notes": ["The bands, and so the gap, were made self-consistent with spin–orbit coupling, with no atom moved.", "The crystal has an inversion, which with time reversal keeps every level twofold, so no band's spins are split.", "Coordinates of k are in the reciprocal axes of the conventional cell.", "The remaining notes are on the crystal's structure and ground state.", "The gap in r²SCAN is typically 20 to 30% too narrow, by our tests."], "structure": {"cell": {"a": 12.921, "b": 3.803, "c": 9.26, "beta": 124.35}, "sites": [["Rb", "4i", 0.1751, 0, 0.7642], ["Na", "2a", 0, 0, 0], ["Na", "4i", 0.3887, 0, 0.6285], ["H", "2d", 0, 0.5, 0.5], ["H", "4i", 0.1832, 0, 0.3208], ["H", "4i", 0.4207, 0, 0.0884]], "relaxed_in": "r²SCAN", "starting_structure": "a calculated one from the Alexandria database"}, "values": {"r²SCAN_gap_without_the_coupling_eV": 3.66, "r²SCAN_gap_with_the_coupling_eV": 3.66, "valence_top_at": "near k = (1, 0.43, −0.5)", "conduction_bottom_at": "zone-boundary point k = (0, 0, 0.5)", "valence_spin_splitting_meV": 0, "valence_spin_splitting_coefficient_α_eV_Å": 0, "conduction_spin_splitting_meV": 0, "conduction_spin_splitting_coefficient_α_eV_Å": 0}, "ground_state": {"method": "r²SCAN", "program": "dft", "energy_above_hull_meV_per_atom": 21, "magnetic_order": "none"}, "notes_on_the_results": {"notes": ["Without the coupling, neither edge is a threefold level that lies clear of the other bands, so no split-off energy is given."]}, "run_times": {"this_property": ["r²SCAN+SOC single point with band energies (10 atoms, 60 k-points, with a search for the band edges over many further k-points): 3 s on 16 vCPUs (AMD EPYC)."]}}